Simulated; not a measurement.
{"formula": "CrCo3Ni4", "space_group": "I4/mmm", "property": "optical response and colour of a metal", "method": {"name": "r²SCAN", "program": "dft", "known_error": "In our tests on 21 metals, its reflectance near 633 nm missed the measured one by 4 percentage points in the median, but by 19 to 28 in copper, TiN and AuAl₂, and in an earlier test by 38 in VN."}, "notes": ["The spectrum is that of independent particles, without local fields or spin–orbit coupling. The free electrons' damping isn't calculated, but taken as 0.1 eV. The transitions between bands are smeared by 0.1 eV, and their lifetimes, which would smooth peaks and dips, are left out.", "A reflectance is a flat surface's at normal incidence, and the colour is that of its mirror reflection in daylight. They and ε are means over polarisations. The film is free-standing and has that mean ε, and the sunlight is AM1.5G. The sphere is far smaller than the wavelength, and a value for a range is a mean over photon energy.", "These are the figures of the magnetic order that is given, and can change much with that order. The plasma energy and colour can be far off if the moments are false.", "The lowest plasmon is taken as the first energy at which ε₁ rises through zero with an ε₂ under 2, or under 5 if that zero is sharp. The strongest peak of energy loss can lie far higher. Over 8 eV ε₁ often grazes zero, so the plasmon can be many eV wide, and another zero could have counted. Its energy hasn't been tested against measurement.", "The remaining notes are on the crystal's structure and ground state.", "r²SCAN puts the magnetic metals Cr, Fe and Co too low in energy beside many of their compounds, so one that has been made can seem unstable, most of all where that element is among its competing phases.", "r²SCAN can give a metal moments that are too large, or that the real one lacks, and can choose the wrong order."], "structure": {"cell": {"a": 3.463, "c": 14.409}, "sites": [["Cr", "2a", 0, 0, 0], ["Co", "2b", 0, 0, 0.5], ["Co", "4e", 0, 0, 0.2505], ["Ni", "8g", 0, 0.5, 0.1262]], "relaxed_in": "r²SCAN", "starting_structure": "a calculated one from the Alexandria database"}, "values": {"unscreened_plasma_energy_of_free_electrons_eV": 4.2, "least_unscreened_plasma_energy_over_polarisations_eV": 3.63, "polarisation_of_plasmon_and_onset": "across c", "lowest_plasmon_eV": 12.03, "interband_onset_eV": null, "reflectance_percent": {"450 nm": 64, "550 nm": 67, "633 nm": 69, "650 nm": 69}, "permittivity_at_633_nm": {"ε1": -13, "ε2": 34}, "interband_ε2": {"0.5 eV": 64, "0.75 eV": 64, "1 eV": 73, "1.25 eV": 55, "1.5 eV": 46, "2 eV": 33, "3 eV": 18, "5 eV": 4.7}, "plasmonic_quality_−ε1/ε2_at_633_nm": 0.37, "colour_CIELAB": {"L*": 85, "a*": 1, "b*": 2, "C*": 2}, "sunlight_absorbed_by_an_opaque_piece_percent": 31, "daylight_through_a_10_nm_film_percent": 14, "width_of_hyperbolic_range_eV": 0.0, "absorption_of_a_small_sphere_in_water_um2_per_um3": {"400 to 700 nm": 10, "700 to 1350 nm": 2.8}, "mean_interband_ε2_from_800_to_2500_nm": 61}, "ground_state": {"method": "r²SCAN", "program": "dft", "energy_above_hull_meV_per_atom": 73, "magnetic_order": "ferromagnetic"}, "notes_on_the_results": {"notes": ["The free electrons' plasma energy is 4.20 eV (4.5 across c and 3.6 along c). The plasmon is given for light polarised across c, where the crystal conducts best. That polarisation's ε₁ first rises through zero at 0.77 eV, but with an ε₂ of 70 that is too damped to count as a plasmon. The lowest zero that is sharp, or has little loss, is the plasmon at 12.03 eV.", "For light polarised across c, the ε₂ of the transitions between bands is already over 1 at 0.3 eV, the lowest energy that is looked at, so no onset is given. A clear window, in which it stays under 1 just above the plasmon, is looked for only where the plasmon lies under 5 eV.", "At 633 nm, depending on the polarisation, it reflects 68% across c and 71% along c, a contrast of 3 points.", "The absorption of a small sphere of it in water has no strong, clear peak between 0.5 and 5 eV, but rises to 114 μm² per μm³ by 5 eV. The sphere's plasmon needs ε₁ near −3.5 and a small ε₂.", "From 1.02 eV to 1.45 eV, ε₁ is negative for one polarisation and positive for another, and that is the widest of several such stretches. But to count as hyperbolic it has to be larger in size than ε₂ in both, and no such range is 0.05 eV wide. Within that stretch it comes nearest at 1.07 eV, where ε is −5.7 + 72i across c and 5.5 + 73i along c."]}, "run_times": {"this_property": ["r²SCAN single point with independent-particle optics (8 atoms, 1,125 k-points, 144 bands, k·p interpolation between the k-points, spin-polarised): 5.8 min on 4 vCPUs (AMD EPYC)."]}}